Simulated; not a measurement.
{"formula": "AuNbSe2", "space_group": "P6_3/mmc", "property": "orbital make-up of the electronic states", "method": {"name": "r²SCAN, with Löwdin's projections of the states", "program": "our DFT code", "known_error": "In our tests on 61 crystals, our DFT code and VASP agreed within 0.05 eV on a centre and 1 point on a share nine times in ten, but another choice of orbitals often changes a share by 10 to 60% of itself, and typically moves a centre by 0.1 eV, or by 0.3 for an early metal's d and 0.7 for a metal's p."}, "notes": ["Our DFT code projects the states on free atoms' orbitals, made orthogonal by Löwdin's method, and our own script averages over energy, so counts and shares are approximate.", "A shell's centre is the mean energy of the middle 80% of its filled states, over all its element's atoms, and its marks are the means around their 10% and 90% points. Its count includes its share of the bonds, so a formally empty shell has one too.", "Energies are from the Fermi level, and states are counted down to −12 eV, or −17 for Nb 4d and Se 4p. A shell may have gaps between its marks, so its centre is a mean and needn't be a level. Weight in a distant band can pull a mark far out, and the centre too.", "Densities of states are of both spins, and are converged to about 5%, except beside narrow peaks and in dips. Those at the Fermi level are averaged over about 0.1 eV, so beside a steep edge they take in its tail.", "The rest of the states lies in shells that aren't named, such as most elements' outer s, or in no orbital, as between the atoms. Most metals' empty p shells aren't projected on, so their neighbours' counts and shares take in part of that weight.", "These states are calculated without spin–orbit coupling, which would split Au 5d and Se 4p."], "caution": "The crystal's structure or ground state is in some doubt; see the notes after the results.", "structure": {"cell": {"a": 3.486, "c": 16.28}, "sites": [["Au", "2a", 0, 0, 0], ["Nb", "2c", "1/3", "2/3", 0.25], ["Se", "4e", 0, 0, 0.1499]], "relaxed_in": "r²SCAN", "starting_structure": "a calculated one from the Alexandria database"}, "values": {"filled_shells": {"Au 5d": {"electrons_per_atom": 9.6, "centre_eV": -3.93, "lower_mark_eV": -5.6, "upper_mark_eV": -2.6}, "Nb 4d": {"electrons_per_atom": 4.3, "centre_eV": -2.87, "lower_mark_eV": null, "upper_mark_eV": -0.6}, "Se 4p": {"electrons_per_atom": 4.4, "centre_eV": -4.17, "lower_mark_eV": -6.6, "upper_mark_eV": -2.1}}, "states_at_the_fermi_level_per_eV_per_atom": 0.1, "mean_states_per_eV_per_atom_in_ranges_from_the_fermi_level": {"−1.5 to 0 eV": 0.32, "−0.3 to 0 eV": 0.13, "0 to 0.3 eV": 0.083, "0 to 1.5 eV": 0.25}, "shares_at_the_fermi_level_percent": {"Nb 4d": 70, "Se 4p": 14, "Au 5d": 3, "the rest": 14}, "states_at_the_fermi_level_per_eV_per_atom_of_its_element": {"Au 5d": 0.011, "Nb 4d": 0.28, "Se 4p": 0.027}}, "ground_state": {"method": "r²SCAN", "program": "our DFT code", "energy_above_hull_meV_per_atom": 64, "magnetic_order": "none"}, "notes_on_the_results": {"notes": ["Part of Nb 4d lies far down, among the s bands, which pull its lower mark down to −8.5 eV, so that isn't given as a value.", "Within 1.5 eV of the Fermi level the density of states, per eV and atom and averaged over about 0.1 eV, is highest (0.66) at −0.85 eV. It stays above half of that from −1.13 to −0.48 eV. Within 1.5 eV of the Fermi level it is lowest (0.069) at +0.05 eV.", "The remaining notes are on the crystal's structure and ground state.", "The ground state's bands, in r²SCAN, touch or overlap only slightly, and that functional can close a real gap."]}, "run_times": {"this_property": ["Our DFT code, r²SCAN single point with density of states (8 atoms, 432 k-points, 1,936-point k-mesh for the density of states): 27 s on 4 vCPUs (AMD EPYC)."]}}